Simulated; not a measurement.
{"reaction": "Hf(MeCp)2Me(OMe) + NH3 → Hf(MeCp)Me(NH2)(OMe) + MeCpH", "what": "Exchange of MeCp in methoxo(methyl)bis(methylcyclopentadienyl)hafnium with NH3, in the gas", "ligands": {"MeCp": "methylcyclopentadienyl", "Me": "methyl", "OMe": "methoxo", "NH2": "amido"}, "about": "Each species is calculated as one uncharged molecule in vacuum, in its lowest form found, whatever its form in a real solid, liquid or vapour. Molecules are chosen to fill series, and some have never been made.", "series": ["Exchange of MeCp in Hf(MeCp)2Me(OMe) with a co-reactant, in the gas"], "method": {"program": "The DFT code, in Gaussian basis sets, with all electrons and scalar relativity (X2C).", "structures": "Shapes, conformers and spins were searched with the learned potential OrbMol-v2. The lowest few of each spin were then relaxed in PBE0-D3(BJ), which also gave the harmonic vibrations. That used x2c-TZVPPall on C and H, and the energies' basis on other atoms.", "energies": "Single points on those structures, each with a search for lower electronic states, in x2c-TZVPPall (quadruple zeta from K on) with added diffuse functions, and with no counterpoise correction. Open shells are unrestricted, and so is a singlet where that lowers it. Each species has the spin that is lowest in ωB97M-V, which is the main method. ωB97M(2) is a double hybrid.", "CCSD(T)": "On restricted Hartree–Fock orbitals, in x2c-TZVPPall, plus MP2's change on going to x2c-QZVPPall with added diffuse functions. Hf to Hg instead have cc-pwCVTZ-PP and cc-pwCVQZ-PP, with core potentials. The valence is correlated, with any shells just under it, and the rest is frozen. It isn't extrapolated to a complete basis.", "thermal_terms": "An ideal gas at 1 bar, of rigid rotors with PBE0-D3(BJ)'s unscaled harmonic vibrations. The entropy of modes under about 100 cm⁻¹ is damped by Grimme's formula. Only one conformer counts, so entropies and free energies of floppy molecules are rough. All the methods share these terms, and the spin–orbit shift.", "charges_and_bond_orders": "Intrinsic charges and spin populations come from the DFT code's own form of intrinsic atomic orbitals, and bond orders are Wiberg–Mayer indices in similar orbitals.", "spin_orbit_coupling": "Its shift is that of self-consistent two-component PBE0, in a triple-zeta basis with spin–orbit core potentials on heavy atoms. A light degenerate radical has its first-order lowering instead, and a free F, Cl or Br atom has its hydride's shift plus that lowering (an atom's from the DFT code's built-in PBE atom)."}, "check_against_measurements": "This reaction counts as unchecked, as the check had too few cases like it. On 30 measured exchange enthalpies (nearly all the mean, per ligand, of replacing all of a centre's halides, methyls or hydrides with HF or water), ωB97M-V is off by a mean of 5 kJ/mol (11%), and passes the marks that were set beforehand.", "check_of_the_search": "Of 139 random reactions that were searched again, with 2.5 times the effort and other random starts, 0 of 263 species and 2 of 32 saddles came out over 4 kJ/mol lower. The largest fall in a barrier was 41 kJ/mol (13%). The reaction enthalpies moved by a mean of 0.1 kJ/mol (0.04%). That leaves out 1 whose repeat hadn't ended.", "products_less_reactants": {"enthalpy_at_298_K_kJ_per_mol": {"ωB97M-V": 72.2, "PBE0-D3(BJ)": 68.2, "r²SCAN-D4": 62.3, "ωB97M(2)": 83.0, "CCSD(T)": 69.6}, "agreement": "The 5 values agree on its sign. They span 21 kJ/mol, or 29% of ωB97M-V's.", "its_parts_kJ_per_mol": {"ωB97M-V electronic energy": 79.4, "spin–orbit shift": -0.4, "PBE0-D3(BJ) zero-point energy": -5.1, "heating to 298 K": -1.7}, "PBE0-D3(BJ)_entropy_at_298_K_J_per_mol_K": 58, "ωB97M-V_Gibbs_energy_at_1_bar_kJ_per_mol": {"298 K": 55, "500 K": 42, "700 K": 29}, "D3(BJ)_dispersion's_part_of_PBE0's_value_kJ_per_mol": 22.0}, "barrier": {"path": "One step, in the reactant's spin, in which one molecule of the co-reactant binds to the centre, and passes a hydrogen to the leaving ligand's donor atom. No other mechanism was searched, and one may be faster. Any complex of the two reactants isn't calculated here. Where a Lewis acid meets a base such as NH3 or H2O, the barrier from their complex can be higher by 100 kJ/mol or more.", "search": "It's the lowest found in 32 tries with the learned potential OrbMol-v2, refined in PBE0-D3(BJ). Only the potential's own saddle, which lies close by, was followed downhill to both sides.", "check_against_measurements": "This kind of step is unchecked, as the check had no such case. A check on 9 measured activation energies (of β-hydride elimination from alkyls of B, Al and Ga, and of the decay of SiH4, Si2H6 and GeH4) missed its marks, as only 5 gave a saddle in PBE0. With ωB97M-V added for such saddles, 9 of the same cases give one, and ωB97M-V is off by a mean of 10 kJ/mol (6.3%), and most on Si2H6, whose saddle lies under its products. Its changes between like molecules are 83% off, and too few are clear for a verdict.", "from_the_separate_reactants_to_the_saddle_without_tunnelling": {"enthalpy_at_298_K_kJ_per_mol": {"ωB97M-V": 136.3, "PBE0-D3(BJ)": 118.3, "r²SCAN-D4": 111.5, "ωB97M(2)": 145.2, "CCSD(T)": 136.9}, "agreement": "The 5 values agree on its sign. They span 34 kJ/mol, or 25% of ωB97M-V's.", "its_parts_kJ_per_mol": {"ωB97M-V electronic energy": 148.6, "spin–orbit shift": -0.4, "PBE0-D3(BJ) zero-point energy": -8.7, "heating to 298 K": -3.2}, "PBE0-D3(BJ)_entropy_at_298_K_J_per_mol_K": -145, "ωB97M-V_Gibbs_energy_at_1_bar_kJ_per_mol": {"298 K": 179, "500 K": 211, "700 K": 242}, "D3(BJ)_dispersion's_part_of_PBE0's_value_kJ_per_mol": -9.7}, "saddle_in_PBE0-D3(BJ)": {"imaginary_wavenumber_cm⁻¹": 754, "breaking": [{"bond": "N–H", "length_Å": 1.497, "order": 0.31}, {"bond": "Hf–C", "length_Å": 3.953, "order": 0.04}], "forming": [{"bond": "C–H", "length_Å": 1.269, "order": 0.51}, {"bond": "Hf–N", "length_Å": 2.16, "order": 0.71}], "moving_hydrogen's_intrinsic_charge_e": 0.26, "centre's_intrinsic_charge_e": 1.45, "atoms_Å": "Hf 0.000 0.000 0.000; C 2.474 -0.337 -0.339; C 1.942 -1.569 0.105; C 2.263 -2.267 1.383; C 1.072 -2.031 -0.910; C 1.078 -1.098 -1.971; C 1.951 -0.053 -1.617; H 3.164 0.284 0.214; H 1.413 -2.844 1.749; H 2.550 -1.561 2.164; H 3.098 -2.959 1.243; H 0.489 -2.940 -0.868; H 0.501 -1.165 -2.880; H 2.160 0.827 -2.204; C 0.828 3.792 0.753; C -0.623 3.871 0.653; C -1.513 4.429 1.705; C -0.992 3.204 -0.481; C 0.194 2.796 -1.195; C 1.291 3.230 -0.497; H 1.418 4.477 1.352; H -1.347 3.942 2.671; H -2.563 4.298 1.441; H -1.334 5.497 1.857; H -2.007 3.017 -0.800; H 0.201 2.319 -2.164; H 2.328 3.087 -0.769; C -1.676 0.255 -1.485; H -1.988 -0.755 -1.782; H -1.503 0.823 -2.401; H -2.538 0.706 -0.979; C -1.672 -2.314 1.524; O -1.078 -1.151 1.071; H -1.108 -3.200 1.209; H -2.690 -2.405 1.131; H -1.727 -2.319 2.619; N 0.595 1.221 1.679; H 0.783 2.666 1.337; H -0.061 1.177 2.451; H 1.506 1.033 2.080"}}, "rates": {"method": "Transition-state theory for this one path, with no tunnelling or recrossing, for a free precursor molecule in 100 Pa of the co-reactant. It's capped where the step or its reverse would outrun the collisions of hard spheres 5 Å across. Where the two bind by over about 90 kJ/mol, most of the precursor can be held as their complex, and reacts more slowly than this. It's the forward rate alone, in the high-pressure limit, so a small molecule at a reactor's pressure can be far slower, and a surface far faster. The rates aren't checked against measurements, and an error of 10 kJ/mol changes one 8-fold at 300 °C. The methods share their entropies, whose error can be tenfold too, and isn't in the spread.", "200 °C": {"log10_of_the_rate_per_s": {"ωB97M-V": -12.8, "PBE0-D3(BJ)": -10.8, "r²SCAN-D4": -10.1, "ωB97M(2)": -13.8, "CCSD(T)": -12.9}, "spread_across_methods_in_powers_of_ten": 3.7, "in_ωB97M-V": {"set_by": "the saddle", "ΔH_kJ_per_mol": 137, "log10_of_the_prefactor_of_exp(−ΔH/RT)_per_s": 2.3}}, "300 °C": {"log10_of_the_rate_per_s": {"ωB97M-V": -10.2, "PBE0-D3(BJ)": -8.6, "r²SCAN-D4": -7.9, "ωB97M(2)": -11.0, "CCSD(T)": -10.3}, "spread_across_methods_in_powers_of_ten": 3.1, "in_ωB97M-V": {"set_by": "the saddle", "ΔH_kJ_per_mol": 138, "log10_of_the_prefactor_of_exp(−ΔH/RT)_per_s": 2.4}}, "400 °C": {"log10_of_the_rate_per_s": {"ωB97M-V": -8.3, "PBE0-D3(BJ)": -6.9, "r²SCAN-D4": -6.4, "ωB97M(2)": -9.0, "CCSD(T)": -8.4}, "spread_across_methods_in_powers_of_ten": 2.6, "in_ωB97M-V": {"set_by": "the saddle", "ΔH_kJ_per_mol": 139, "log10_of_the_prefactor_of_exp(−ΔH/RT)_per_s": 2.5}}}, "species": [{"species": "Hf(MeCp)2Me(OMe)", "name": "methoxo(methyl)bis(methylcyclopentadienyl)hafnium", "formula": "C14H20HfO", "spin": "singlet", "starts_relaxed": {"by the learned potential": 32, "by DFT, until clearly higher": 2}, "in_PBE0-D3(BJ)": {"bonds_to_the_centre": [{"ligand": "MeCp", "count": 1, "binds": "by 5 of its 5 possible donor atoms", "distances_Å": {"Hf–C": [2.508, 2.51, 2.52, 2.522, 2.525]}, "sum_of_those_bonds'_orders": 1.16, "ligand's_intrinsic_charge_e": -0.29}, {"ligand": "MeCp", "count": 1, "binds": "by 5 of its 5 possible donor atoms", "distances_Å": {"Hf–C": [2.5, 2.523, 2.529, 2.535, 2.554]}, "sum_of_those_bonds'_orders": 1.14, "ligand's_intrinsic_charge_e": -0.3}, {"ligand": "Me", "count": 1, "distances_Å": {"Hf–C": 2.26}, "bond_order": 0.82, "relaxed_force_constant_N_per_m": 170, "ligand's_intrinsic_charge_e": -0.39}, {"ligand": "OMe", "count": 1, "distances_Å": {"Hf–O": 1.934}, "bond_order": 0.99, "relaxed_force_constant_N_per_m": 313, "ligand's_intrinsic_charge_e": -0.36}], "angles_degrees": {"C–Hf–MeCp": [104, 105], "C–Hf–O": [97], "MeCp–Hf–MeCp": [130], "MeCp–Hf–O": [107, 109]}, "centre's_charge_e": {"intrinsic": 1.33, "Bader": 2.29}, "dipole_moment_D": 2.04, "highest_filled_level_eV": -6.29, "orbital_gap_eV": 6.01, "zero_point_energy_kJ_per_mol": 790.4, "entropy_at_298_K_J_per_mol_K": 582, "strongest_harmonic_infrared_bands_[cm⁻¹,km/mol]": [[811, 141], [822, 84], [1224, 367], [2979, 123], [3051, 102]], "atoms_Å": "Hf 0.000 0.000 0.000; C 2.431 -0.615 0.109; C 1.762 -1.563 0.911; C 1.928 -1.745 2.382; C 0.950 -2.336 0.046; C 1.121 -1.867 -1.270; C 2.034 -0.794 -1.234; H 3.131 0.123 0.471; H 0.998 -2.056 2.857; H 2.259 -0.822 2.861; H 2.678 -2.512 2.593; H 0.292 -3.135 0.352; H 0.623 -2.244 -2.148; H 2.366 -0.215 -2.081; C 0.967 2.083 0.989; C -0.403 2.140 1.335; C -0.972 2.070 2.710; C -1.127 2.266 0.137; C -0.213 2.337 -0.942; C 1.083 2.240 -0.415; H 1.783 1.994 1.690; H -0.298 1.550 3.392; H -1.924 1.540 2.711; H -1.139 3.074 3.108; H -2.204 2.282 0.055; H -0.473 2.430 -1.985; H 2.003 2.256 -0.978; C -1.355 -0.337 -1.777; H -1.679 -1.383 -1.809; H -0.898 -0.114 -2.747; H -2.256 0.278 -1.695; C -1.746 -1.641 2.180; O -1.209 -0.683 1.346; H -1.254 -2.616 2.062; H -2.812 -1.782 1.966; H -1.654 -1.343 3.232"}}, {"species": "NH3", "name": "ammonia", "formula": "H3N", "smiles": "N", "spin": "singlet"}, {"species": "Hf(MeCp)Me(NH2)(OMe)", "name": "amido(methoxo)(methyl)(methylcyclopentadienyl)hafnium", "formula": "C8H15HfNO", "spin": "singlet", "starts_relaxed": {"by the learned potential": 32, "by DFT, until clearly higher": 4}, "in_PBE0-D3(BJ)": {"bonds_to_the_centre": [{"ligand": "MeCp", "count": 1, "binds": "by 5 of its 5 possible donor atoms", "distances_Å": {"Hf–C": [2.484, 2.5, 2.508, 2.54, 2.565]}, "sum_of_those_bonds'_orders": 1.08, "ligand's_intrinsic_charge_e": -0.35}, {"ligand": "Me", "count": 1, "distances_Å": {"Hf–C": 2.234}, "bond_order": 0.81, "relaxed_force_constant_N_per_m": 183, "ligand's_intrinsic_charge_e": -0.42}, {"ligand": "NH2", "count": 1, "distances_Å": {"Hf–N": 2.031}, "bond_order": 1.06, "relaxed_force_constant_N_per_m": 312, "ligand's_intrinsic_charge_e": -0.33}, {"ligand": "OMe", "count": 1, "distances_Å": {"Hf–O": 1.906}, "bond_order": 1.07, "relaxed_force_constant_N_per_m": 401, "ligand's_intrinsic_charge_e": -0.32}], "angles_degrees": {"C–Hf–MeCp": [110], "C–Hf–N": [104], "C–Hf–O": [101], "MeCp–Hf–N": [112], "MeCp–Hf–O": [122], "N–Hf–O": [106]}, "centre's_charge_e": {"intrinsic": 1.42, "Bader": 2.4}, "dipole_moment_D": 1.54, "highest_filled_level_eV": -6.79, "orbital_gap_eV": 6.51, "zero_point_energy_kJ_per_mol": 559.1, "entropy_at_298_K_J_per_mol_K": 520, "strongest_harmonic_infrared_bands_[cm⁻¹,km/mol]": [[476, 103], [614, 92], [815, 108], [1234, 478], [3005, 136]], "atoms_Å": "Hf 0.000 0.000 0.000; C -0.034 1.437 -2.055; C 0.410 2.311 -1.036; C -0.260 3.565 -0.590; C 1.662 1.827 -0.595; C 1.995 0.678 -1.347; C 0.944 0.438 -2.255; H -0.970 1.524 -2.589; H 0.026 4.397 -1.239; H 0.024 3.826 0.429; H -1.345 3.474 -0.622; H 2.260 2.268 0.189; H 2.883 0.077 -1.230; H 0.886 -0.378 -2.960; C -1.597 1.116 1.093; H -1.238 1.986 1.650; H -2.055 0.436 1.821; H -2.399 1.460 0.430; N 1.263 -0.606 1.471; H 2.162 -0.234 1.735; H 1.062 -1.399 2.065; C -1.581 -2.611 -1.185; O -0.964 -1.555 -0.535; H -1.132 -3.564 -0.888; H -1.488 -2.514 -2.272; H -2.647 -2.645 -0.936"}}, {"species": "MeCpH", "name": "1-methylcyclopentadiene", "formula": "C6H8", "smiles": "CC1=CC=CC1", "spin": "singlet"}], "run_times": ["search over shapes, conformers and spins, with the learned potential OrbMol-v2, 4 runs (4 to 36 atoms): 11 to 341 s each on 4 vCPUs (AMD EPYC).", "PBE0-D3(BJ) relaxations and vibrations, in the DFT code, 2 runs (26 to 36 atoms): 621 to 785 s each on 16 vCPUs (AMD EPYC).", "single points in four functionals, with PBE0's charges and bond orders, in the DFT code, 3 runs (26 to 40 atoms): 104 to 258 s each on 16 vCPUs (AMD EPYC).", "PBE0-D3(BJ) relaxations and vibrations, in the DFT code, 2 runs (4 to 14 atoms): 7 to 38 s each on 4 vCPUs (AMD EPYC).", "single points in four functionals, with PBE0's charges and bond orders, in the DFT code, 2 runs (4 to 14 atoms): 15 to 54 s each on 4 vCPUs (AMD EPYC).", "PBE0 single points without and with spin–orbit coupling, in the DFT code, 2 runs (36 to 40 atoms): 19 to 22 s each on 16 vCPUs (AMD EPYC).", "CCSD(T) in a triple-zeta basis, and MP2 in a quadruple-zeta one, in the DFT code, 2 runs (26 to 36 atoms): 43 to 155 s each on one H200.", "PBE0 single points without and with spin–orbit coupling, in the DFT code, 2 runs (4 to 14 atoms): 3 to 6 s each on 4 vCPUs (AMD EPYC).", "CCSD(T) in a triple-zeta basis, and MP2 in a quadruple-zeta one, in the DFT code (4 atoms): 3 s on 4 vCPUs (AMD EPYC).", "PBE0 single points without and with spin–orbit coupling, in the DFT code (26 atoms): 17 s on 8 vCPUs (AMD EPYC).", "CCSD(T) in a triple-zeta basis, and MP2 in a quadruple-zeta one, in the DFT code (14 atoms): 27 s on 16 vCPUs (AMD EPYC).", "search for the saddle point, with the learned potential OrbMol-v2 (40 atoms): 1,787 s on 4 vCPUs (AMD EPYC).", "PBE0-D3(BJ) saddle search and vibrations, in the DFT code (40 atoms): 410 s on 16 vCPUs (AMD EPYC).", "CCSD(T) in a triple-zeta basis, and MP2 in a quadruple-zeta one, in the DFT code (40 atoms): 401 s on one H100."]}